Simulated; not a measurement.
{"formula": "LuPt2B", "space_group": "P6_222", "property": "Seebeck coefficient against doping and temperature", "of": {"carriers": "electrons"}, "method": {"name": "Boltzmann equation at a constant relaxation time, on r²SCAN's bands with spin–orbit coupling", "program": "The DFT code and BoltzTraP2 26.3.1", "known_error": "In our tests on six undoped semimetals at 300 K, it had the wrong sign in four, and missed the measured coefficients by 9 to 177 μV/K. In later tests with the DFT code on ScAs and WSi₂, whose bands overlap by over 1 eV, it had the right signs, and missed their small coefficients by up to 7 μV/K. Our only test on a doped crystal whose bands overlap by over 0.1 eV in r²SCAN was Cu₃SbSe₄, which is really a semiconductor, and there it missed measured coefficients by up to 340 μV/K."}, "notes": ["BoltzTraP2 interpolated the bands from 546 k-points that symmetry leaves distinct, and misses further points near the edges by about 3 meV.", "Each mass is that of one parabolic band with as many electrons and the same conductivity or Seebeck coefficient. Those are of the electrons alone, and count the undoped crystal's own among them.", "The values without an axis are for grains of all orientations side by side.", "While one sign of carrier conducts, the coefficient depends on how the relaxation time changes with energy, and not on its length. The second set of values has scattering in proportion to the density of states, which in doped crystals missed measurements by more, nearly always falling short, and sometimes had the wrong sign. Among undoped semimetals it had the measured sign in CoSi, NbP, NbAs, TaAs and ScAs, but on r²SCAN's bands not in Fe₂VAl.", "Doping only moves the Fermi level in the static crystal's bands, which is crude at 10²¹ per cm³. Phonon drag and polarons are left out, and whether the crystal can be so doped or so heated isn't calculated."], "caution": "Some of these results are doubtful; see the notes after them.", "structure": {"cell": {"a": 5.248, "c": 7.929}, "sites": [["Lu", "3c", 0.5, 0, 0], ["Pt", "6i", 0.1521, 0.3042, 0], ["B", "3d", 0.5, 0, 0.5]], "relaxed_in": "r²SCAN", "starting_structure": "a calculated one from the Materials Project"}, "values": {"net_doping_per_cm3": [1e+18, 1e+19, 1e+20, 1e+21], "seebeck_coefficient_microvolt_per_K": {"300 K": [14, 13, 10, -31], "600 K": [5, 4, 0, -50], "900 K": [-11, -12, -16, -59]}, "seebeck_coefficient_with_scattering_by_density_of_states_microvolt_per_K": {"300 K": [-32, -32, -32, -29], "600 K": [-45, -45, -47, -40], "900 K": [-47, -47, -48, -46]}, "seebeck_coefficient_by_axis_microvolt_per_K": {"a": {"300 K": [38, 38, 38, -33], "600 K": [37, 36, 33, -46], "900 K": [15, 15, 10, -54]}, "c": {"300 K": [-20, -20, -24, -30], "600 K": [-32, -33, -37, -52], "900 K": [-40, -41, -44, -64]}}, "conductivity_over_relaxation_time_1e18_per_ohm_m_s": {"300 K": [38, 38, 37, 47], "600 K": [42, 42, 42, 53], "900 K": [49, 49, 49, 60]}, "conductivity_over_relaxation_time_by_axis_1e18_per_ohm_m_s": {"a": {"300 K": [33, 33, 31, 27], "600 K": [34, 34, 33, 33], "900 K": [38, 38, 38, 41]}, "c": {"300 K": [48, 48, 50, 88], "600 K": [59, 59, 60, 91], "900 K": [71, 71, 72, 97]}}, "undoped_seebeck_coefficient_microvolt_per_K": {"300 K": 14, "600 K": 5, "900 K": -11}, "undoped_seebeck_coefficient_with_scattering_by_density_of_states_microvolt_per_K": {"300 K": -32, "600 K": -45, "900 K": -47}, "undoped_seebeck_coefficient_by_axis_microvolt_per_K": {"a": {"300 K": 38, "600 K": 37, "900 K": 16}, "c": {"300 K": -20, "600 K": -32, "900 K": -40}}, "undoped_conductivity_over_relaxation_time_1e18_per_ohm_m_s": {"300 K": 38, "600 K": 42, "900 K": 49}, "undoped_conductivity_over_relaxation_time_by_axis_1e18_per_ohm_m_s": {"a": {"300 K": 33, "600 K": 34, "900 K": 38}, "c": {"300 K": 48, "600 K": 59, "900 K": 71}}, "undoped_carriers_of_each_sign_per_cm3": {"300 K": 3.7e+20, "600 K": 4.8e+20, "900 K": 6.2e+20}, "fermi_level_above_the_conduction_band_bottom_eV": {"300 K": [0.2, 0.2, 0.21, 0.34], "600 K": [0.21, 0.22, 0.23, 0.34], "900 K": [0.23, 0.23, 0.24, 0.34]}, "conductivity_mass_in_electron_masses": {"300 K": [0.51, 0.51, 0.52, 0.62], "600 K": [0.55, 0.55, 0.56, 0.61], "900 K": [0.58, 0.59, 0.59, 0.63]}, "seebeck_mass_in_electron_masses": {"300 K": [0.89, 0.89, 0.91, 1.3], "600 K": [1.0, 1.0, 1.1, 1.3], "900 K": [1.2, 1.2, 1.2, 1.3]}, "highest_power_factor_over_relaxation_time_1e10_W_per_m_K2_s": {"300 K": 4.6, "600 K": 13, "900 K": 21}, "doping_at_that_power_factor_per_cm3": {"300 K": 1e+21, "600 K": 1e+21, "900 K": 1e+21}, "seebeck_coefficient_at_that_power_factor_microvolt_per_K": {"300 K": -31, "600 K": -50, "900 K": -59}, "overlap_of_these_bands_eV": 0.32}, "ground_state": {"method": "r²SCAN", "program": "dft", "energy_above_hull_meV_per_atom": 0, "magnetic_order": "none"}, "notes_on_the_results": {"notes": ["The undoped crystal's own electrons and holes change the coefficient by 10 μV/K or more up to 10²⁰ per cm³ at 300 K, up to 10²¹ at 600 K and up to 10²¹ at 900 K, and the second set's often at heavier doping and lower temperature too. Those values, of which some even have their sign reversed, hang on the overlap, and on giving electrons and holes the same relaxation time. r²SCAN can close a real gap. HSE06 gives these bands no gap.", "The bands have an overlap of 0.32 eV, against an overlap of 0.27 eV without spin–orbit coupling. A narrow gap or an overlap can change much with the method, and these results with it.", "Within 0.3 eV of their bottom, the conduction bands have minima at a point near k = (0.15, 0.1, 0) (6 valleys, in one spin–orbit branch), at a point near k = (0.04, 0, 0.15) (2 valleys, in one spin–orbit branch, 0.14 eV higher), at a point near k = (0.1, 0.1, 0) (6 valleys, in one spin–orbit branch, 0.22 eV higher) and at A (one valley, in one spin–orbit branch, 0.28 eV higher). Here k is in the reciprocal axes of the conventional cell. Valleys with a barrier of under 15 meV between them count as one. Where the coupling parts the spins, a valley that is named for a point may lie beside it.", "If the real crystal has a gap, even HSE06 may leave it too narrow or closed, since the structure was relaxed without one, which can move the bonds that set it.", "The undoped values hang on the overlap, and the coefficient above all on the assumption that electrons and holes have the same relaxation time. At 300 and 600 K the two sets disagree even in its sign, so the bands alone don't settle it.", "The highest power factor is sought among the dopings of 10¹⁷ to 10²¹ per cm³ that give the coefficient the carriers' own sign, and leave the Fermi level within 0.5 eV of the overlap. At 300, 600 and 900 K it is still rising at one of those limits. At 300, 600 and 900 K its coefficient is under 100 μV/K in size, so the carriers' own conduction of heat would leave a poor thermoelectric."]}, "run_times": {"this_property": ["r²SCAN+SOC single point with band energies, 5 runs (12 atoms, 384 k-points): from 36 s (bands at 24 k-points) to 2.5 min (bands at 174 k-points) on 16 vCPUs, summing to 6.4 min.", "BoltzTraP2, band interpolation and Boltzmann transport (12 atoms, 20 bands, 546 irreducible k-points): 27 s on 4 vCPUs (Intel Xeon).", "BoltzTraP2, band interpolation and search for valleys (12 atoms, 20 bands, 546 irreducible k-points): 20 s on 4 vCPUs (AMD EPYC).", "Together these used 1.8 vCPU-hours."]}}